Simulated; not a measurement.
{"formula": "NaTl3W2O8", "space_group": "P-3m1", "property": "refractive index and optical absorption", "method": {"name": "r²SCAN by independent particles, moved to HSE06's gap, without excitons, local fields, phonons or spin–orbit coupling", "program": "dft", "known_error": "In our tests on 54 crystals with direct gaps over 1.2 eV, it missed the refractive index measured below the gap by 3% on average, while Abbe numbers were about a quarter too high, and absorption near the edge was often only half the measured."}, "notes": ["The onsets share the error of HSE06's gap. In our tests on 35 oxides of early transition metals to which it gave over 4 eV, HSE06's gap was always wider than the measured one, mostly an edge of absorption, by 1.0 eV on average.", "The remaining notes are on the crystal's structure and ground state.", "In a wide-gap oxide of Ti, V, Nb, Ta, Mo or W, the gap in r²SCAN is typically 0 to 15% below the measured edge of absorption, by our tests.", "With spin–orbit coupling a gap in r²SCAN is usually too narrow, so it needn't be nearer the real one than the gap without."], "caution": "Some of these results are doubtful; see the notes after them.", "values": {"refractive_index_at_long_wavelengths": 2.03, "electronic_permittivity": 4.13, "refractive_index_at_589_nm": 2.09, "refractive_index_at_589_nm_by_polarisation": {"across c": 2.07, "along c": 2.12}, "birefringence_at_long_wavelengths": 0.042, "birefringence_at_589_nm": 0.045, "abbe_number": 26, "onset_of_direct_absorption_at_1_per_μm_eV": 4.83, "onset_above_band_gap_eV": 0.37, "onset_of_direct_absorption_at_10_per_μm_eV": 4.99, "direct_absorption_at_589_nm_per_μm": 0, "efficiency_of_an_ideal_solar_cell_0.5_μm_thick_by_direct_absorption_percent": 0.0}, "structure": {"cell": {"a": 6.105, "c": 7.78}, "sites": [["Na", "1a", 0, 0, 0], ["Tl", "1b", 0, 0, 0.5], ["Tl", "2d", "1/3", "2/3", 0.1656], ["W", "2d", "1/3", "2/3", 0.7135], ["O", "2d", "1/3", "2/3", 0.4849], ["O", "6i", 0.1749, 0.8251, 0.7922]], "relaxed_in": "r²SCAN", "starting_structure": "a calculated one from the Alexandria database"}, "ground_state": {"method": "r²SCAN", "program": "dft", "energy_above_hull_meV_per_atom": 1, "magnetic_order": "none"}, "notes_on_the_results": {"notes": ["Every transition is moved up by 0.64 eV, which makes the least direct gap 4.83 eV, as in HSE06. The band gap in HSE06 is 4.46 eV, and without phonons nothing is absorbed between the two.", "The transition across r²SCAN's least direct gap, at L, is allowed: its Kane energy 2|p|²/m is 2.53 eV, as a mean over polarisations (2.6 across c and 2.4 along c).", "Up to 12 eV, the mean ε₂, smoothed by 0.1 eV, has peaks of 7.9 at 6.8 eV and 6.3 at 8.6 eV.", "Spin–orbit coupling, which is left out, narrows the least direct gap by 0.20 eV, and may move the onsets by as much."]}, "run_times": {"this_property": ["HSE06 single point with band energies (14 atoms, 18 k-points, bands at 2 k-points): 7 s on 16 vCPUs (AMD EPYC).", "r²SCAN single point with independent-particle optics (14 atoms, 100 k-points, 123 bands, k·p interpolation between the k-points): 28 s on 4 vCPUs (AMD EPYC).", "r²SCAN single point with independent-particle optics (14 atoms, 100 k-points, 1 k-point for the optics, 38 empty bands): 9 s on 4 vCPUs (AMD EPYC).", "Together these used 4.3 vCPU-minutes."]}}